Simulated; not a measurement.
{"formula": "Gd3AlO", "space_group": "Pm-3m", "property": "magnetic ground state among collinear orders", "method": {"name": "r²SCAN", "program": "dft", "known_error": "On compounds whose moments are Gd's in our tests, it told rightly whether a magnet has a net moment or is an antiferromagnet in 74 of 88, and gave a net moment to 14 of the 68 antiferromagnets. Its competing phases and elements may have used one too. Put on one zero, their energies agreed within 0.13 meV per atom in nine of ten, but about one magnetic run in fifty ended in another state."}, "notes": ["The moments are spins alone, and a site's is that within a sphere whose radius is about 0.4 of its atom's shortest bond.", "r²SCAN can choose the wrong magnetic order in a metal."], "caution": "Some of these results are doubtful; see the notes after them.", "structure": {"cell": {"a": 4.781}, "sites": [["Gd", "3c", 0, 0.5, 0.5], ["Al", "1a", 0, 0, 0], ["O", "1b", 0.5, 0.5, 0.5]], "relaxed_in": "r²SCAN", "starting_structure": "a calculated one, made by putting other elements into a structure from the Materials Project or the Crystallography Open Database and relaxing it with the learned potential PET-OMat"}, "values": {"magnetic_order": "antiferromagnetic", "kind_of_order_is_decided_in_this_method": true, "net_moment_μB_per_formula_unit": 0.0, "site_moments_μB": {"Gd": [7.02, -7.02]}, "list_of_orders": [{"order": "the ground state's order (spins opposed in half of the Gd–Gd pairs at 3.39 Å and all of the bridged Gd–Gd pairs at 4.79 Å)", "energy_meV_per_magnetic_atom": -13.9}, {"order": "spins opposed in 2/3 of the Gd–Gd pairs at 3.39 Å and 1/3 of the bridged Gd–Gd pairs at 4.79 Å", "energy_meV_per_magnetic_atom": -10.2}, {"order": "parallel spins", "energy_meV_per_magnetic_atom": 0}]}, "ground_state": {"method": "r²SCAN", "program": "dft", "energy_above_hull_meV_per_atom": 20}, "notes_on_the_results": {"notes": ["By their coarse meshes of k-points, the list's energies can be several meV off.", "Spins are opposed in half of the Gd–Gd pairs at 3.38 Å and in all at 4.78 Å. The spins form alternating (111) layers, 2.8 Å apart. The pairs that O bridges at over 140° are Gd–O–Gd at 4.78 Å (180°), all opposed.", "This is the lowest state found from five collinear starts. The list's distances and energies, per Gd, are from rougher runs with fewer k-points, on the structure relaxed from parallel spins. With the two compared states relaxed and with the full k-points, this state lies 17.2 meV per Gd below parallel spins. The list leaves out further states, from +2.5 up.", "In its magnetic order, a distortion strains the crystal by up to 0.9%, which is averaged out in the structure that is given."]}}